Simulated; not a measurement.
{"formula": "KBiW2O8", "space_group": "C2/c", "property": "lattice thermal conductivity", "of": {"temperature_K": 600}, "method": {"name": "the phonons' Boltzmann equation with three-phonon, four-phonon and isotope scattering, and wave-like tunnelling between branches, on forces from r²SCAN", "program": "The DFT code, phono3py 4.13 and FourPhonon 1.3, with our own scripts for the force constants", "known_error": "In our test of r²SCAN near 300 K on 7 crystals with such strongly damped phonons, it was typically a factor of 1.4 from the measured value, and mostly too low."}, "notes": ["The crystal is taken as perfectly ordered, and any mixing of its elements on one kind of site, as in a solid solution, would usually lower the conductivity, and greatly if their masses differ widely.", "The conductivity is a mean over directions, for the perfect lattice as it is at 0 K, whether or not that survives to this temperature.", "The force constants were fitted to the forces in 70 randomly displaced supercells, with Born charges found by perturbation theory with r²SCAN.", "The strongest bonds set the cubic forces' share, which says little of a loosely held atom.", "The carriers' medians are weighted by the heat that each mode carries, and that of the free path needn't be the product of the other two. These medians follow whichever modes still carry the heat, so more scattering can raise them.", "Branches are counted from the lowest at each wavevector.", "The phonons' mesh has 250 wavevectors, and a listed mode's share of the heat is that of all its equivalent wavevectors together. The modes nearest Γ also stand for the longer waves that the mesh misses, so their shares, and those of the lowest frequencies, depend on the mesh. The four-phonon rates are sampled at random, so the lifetime and share of a mode that is scattered mostly that way can be far off.", "Tunnelling between branches is in the conductivity, and is left out of the shares of the heat and of the medians.", "Wavevectors q are in the reciprocal axes of the conventional cell. After ≡ comes the shortest equivalent one.", "The vibrations are calculated without spin–orbit coupling, which can shift them with such heavy atoms.", "The remaining notes are on the crystal's structure and ground state.", "With spin–orbit coupling a gap in r²SCAN is usually too narrow, so it needn't be nearer the real one than the gap without."], "caution": "Some of these results are doubtful; see the notes after them.", "values": {"conductivity_W_per_m_K": 1.1, "conductivity_by_axis_W_per_m_K": {"a": 1.2, "b": 0.85, "c": 1.4}, "principal_conductivities_W_per_m_K": [0.85, 1.1, 1.4], "isotopically_pure_conductivity_W_per_m_K": 1.1, "conductivity_in_100_nm_grains_W_per_m_K": 1.1, "conductivity_by_axis_within_one_100_nm_grain_W_per_m_K": {"a": 1.2, "b": 0.83, "c": 1.4}, "frequency_below_which_heat_is_carried_in_100_nm_grains_cm-1": {"50%": 90, "90%": 725}, "percent_of_heat_by_the_lowest_three_branches_in_100_nm_grains": 42, "lattice_thermal_diffusivity_mm2_per_s": 0.4, "isochoric_heat_capacity_MJ_per_m3_K": 2.77, "heat_carriers": {"median_free_path_nm": 0.84, "median_speed_km_per_s": 1.8, "median_lifetime_ps": 0.76, "percent_of_heat_capacity_that_carries_half_the_heat": 5.0}, "frequency_below_which_heat_is_carried_cm-1": {"50%": 81, "90%": 712}, "percent_of_heat_by_frequency_cm-1": {"0 to 100": 54, "100 to 200": 10, "200 to 300": 8, "300 to 400": 9, "400 to 500": 2, "500 to 600": 3, "600 to 700": 4, "700 to 800": 5, "800 to 900": 4, "over 900": 2}, "percent_of_heat_by_branch": {"1": 13, "2": 18, "3": 13, "4": 2, "5": 2, "6": 1, "7 to 72": 51}, "modes_that_carry_the_most_heat": [{"branch": 3, "at": "q = (1/5, 0, 0)", "equivalent_wavevectors": 2, "frequency_cm-1": 37, "speed_km_per_s": 4.4, "lifetime_ps": 3.9, "percent_of_heat": 2.9}, {"branch": 3, "at": "q = (0, 1/5, 0)", "equivalent_wavevectors": 2, "frequency_cm-1": 27, "speed_km_per_s": 4.2, "lifetime_ps": 5.2, "percent_of_heat": 2.4}, {"branch": 3, "at": "q = (1/5, 1/5, 0)", "equivalent_wavevectors": 4, "frequency_cm-1": 43, "speed_km_per_s": 3.8, "lifetime_ps": 2.2, "percent_of_heat": 1.9}, {"branch": 2, "at": "q = (1/5, 1/5, 0)", "equivalent_wavevectors": 4, "frequency_cm-1": 22, "speed_km_per_s": 2.0, "lifetime_ps": 7.2, "percent_of_heat": 1.8}, {"branch": 3, "at": "q = (1/5, 0, −1/5)", "equivalent_wavevectors": 2, "frequency_cm-1": 37, "speed_km_per_s": 4.1, "lifetime_ps": 2.1, "percent_of_heat": 1.5}, {"branch": 2, "at": "q = (1/5, 1/5, −1/5)", "equivalent_wavevectors": 4, "frequency_cm-1": 25, "speed_km_per_s": 2.2, "lifetime_ps": 4.1, "percent_of_heat": 1.3}, {"branch": 1, "at": "q = (1/5, 1/5, 0)", "equivalent_wavevectors": 4, "frequency_cm-1": 21, "speed_km_per_s": 2.3, "lifetime_ps": 3.6, "percent_of_heat": 1.1}, {"branch": 1, "at": "q = (1/5, 0, −1/5)", "equivalent_wavevectors": 2, "frequency_cm-1": 17, "speed_km_per_s": 2.4, "lifetime_ps": 4.8, "percent_of_heat": 1.1}], "heat_capacity_weighted_anharmonic_linewidth_percent_of_frequency": 7.3, "cubic_forces_at_classical_thermal_displacements_percent_of_harmonic": 21, "four_phonon_percent_of_heat_carrying_phonons_scattering": 23, "tunnelling_percent_of_conductivity": 53}, "structure": {"cell": {"a": 10.845, "b": 10.626, "c": 7.624, "beta": 131.11}, "sites": [["K", "4e", 0, 0.2053, 0.25], ["Bi", "4e", 0, 0.777, 0.25], ["W", "8f", 0.1945, 0.5007, 0.7342], ["O", "8f", 0.0214, 0.3941, 0.9741], ["O", "8f", 0.1301, 0.0817, 0.6863], ["O", "8f", 0.1903, 0.4308, 0.4432], ["O", "8f", 0.2244, 0.1547, 0.1341]], "relaxed_in": "r²SCAN", "starting_structure": "a calculated one from the Materials Project"}, "ground_state": {"method": "r²SCAN", "program": "dft", "energy_above_hull_meV_per_atom": 0, "magnetic_order": "none"}, "notes_on_the_results": {"notes": ["The direction of the lowest principal value lies along b.", "The conductivity would be 16% higher without four-phonon scattering, and unchanged in the relaxation-time approximation.", "Our own correction for the longest sound waves, which phono3py's mesh samples poorly, gives 5% of the conductivity.", "The grains' walls are taken to scatter every phonon. The conductivity in grains includes 0.59 W/(m K) of tunnelling, which was calculated again with the walls' scattering added to the modes' widths. The values by axis within one grain include tunnelling.", "Tunnelling isn't calculated again for the mean values without four-phonon scattering and with one isotope of each element, but is held at 0.59 W/(m K).", "By the fitted force constants, the lowest optical mode at Γ is 55 cm⁻¹, moving the atoms mostly along a, with 77% of its kinetic energy on Bi and 10% on W; and the lowest mode of the waves that double the cell, at the zone-boundary point q = (1, 0, 0) ≡ (0, 1, 0), is 29 cm⁻¹, moving the atoms mostly along a, with 49% of its kinetic energy on W, 35% on Bi and 15% on O. Under 40 cm⁻¹ the fit can be off by tens of cm⁻¹, and can hide a weak instability. A mode can be low because its atoms are heavy, so these shares needn't show which atom is held most loosely.", "At 600 K its phonons are strongly damped. Heat then also shifts their frequencies, which is left out, and can change the value by a third or more.", "A separate calculation of its harmonic spectrum, by frozen waves, found no imaginary mode at its own wavevectors.", "The remaining notes are on the crystal's structure and ground state.", "Without spin–orbit coupling, a wide gap in r²SCAN of an oxide of Bi is typically within about 10% of the measured edge of absorption."]}, "run_times": {"this_property": ["Drawing of randomly displaced supercells: 2 s on 4 vCPUs (AMD EPYC).", "r²SCAN single point, 74 runs: from 9 s (72 atoms, 4 k-points) to 30 s (120 atoms, 6 k-points) on 16 vCPUs (AMD EPYC), summing to 19 min.", "r²SCAN DFPT permittivity and Born charges with their ground state (24 atoms, 3×3×3 k-mesh, further k-points of its own for the field's response): 22 s on 16 vCPUs (AMD EPYC).", "phono3py and FourPhonon, phonon Boltzmann transport with three-phonon scattering and randomly sampled four-phonon processes, after a fit of force constants to given forces (24 atoms, 250 three-phonon q-points): 6.5 min on 16 vCPUs (AMD EPYC).", "Together these used 6.8 vCPU-hours."]}}